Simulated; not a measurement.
{"formula": "ZnIn2TiO6", "space_group": "R3", "property": "electric field gradients and quadrupole couplings", "method": {"name": "r²SCAN", "program": "dft", "known_error": "In our tests on 74 crystals, 83 quadrupole couplings of various elements lay typically 10% from the measured ones, and within 25% four times in five, though small ones can be far off."}, "notes": ["The gradients are for atoms at rest. Vzz is the tensor's principal value of largest size. A coupling is the size of eQVzz/h, for the isotope's tabulated quadrupole moment Q (Stone, IAEA, INDC(NDS)-0833, 2021). A site's number counts its element's sites in the structure's order.", "Spin–orbit coupling is left out, which can move the gradients at and beside In. In our tests it moved some heavy elements' by next to nothing, and Bi's in Bi₂Se₃ by over half.", "The remaining notes are on the crystal's structure and ground state.", "The gap in r²SCAN is typically 20 to 30% too narrow, by our tests."], "caution": "The crystal's structure or ground state is in some doubt; see the notes after the results.", "structure": {"cell": {"a": 5.313, "c": 14.198}, "sites": [["Zn", "3a", 0, 0, 0], ["In", "3a", 0, 0, 0.2727], ["In", "3a", 0, 0, 0.7727], ["Ti", "3a", 0, 0, 0.4857], ["O", "9b", 0, 0.3687, 0.2114], ["O", "9b", 0.0511, 0.6822, 0.0506]], "relaxed_in": "r²SCAN", "starting_structure": "a calculated one from the Alexandria database"}, "values": {"sites": {"Zn": {"Vzz_1e21_V_per_m2": 6.66, "asymmetry": 0.0, "isotope": "67Zn", "quadrupole_coupling_size_MHz": 19.6, "highest_NQR_line_MHz": 5.89}, "In1": {"Vzz_1e21_V_per_m2": 1.8, "asymmetry": 0.0, "Vzz_axis": "along c", "isotope": "115In", "quadrupole_coupling_size_MHz": 33.5, "highest_NQR_line_MHz": 5.59}, "In2": {"Vzz_1e21_V_per_m2": 7.32, "asymmetry": 0.0, "Vzz_axis": "along c", "isotope": "115In", "quadrupole_coupling_size_MHz": 137, "highest_NQR_line_MHz": 22.8}, "Ti": {"Vzz_1e21_V_per_m2": 2.54, "asymmetry": 0.0, "isotope": "49Ti", "quadrupole_coupling_size_MHz": 15.2, "highest_NQR_line_MHz": 3.25}, "O1": {"Vzz_1e21_V_per_m2": 3.61, "asymmetry": 0.44, "isotope": "17O", "quadrupole_coupling_size_MHz": 2.23, "highest_NQR_line_MHz": 0.648}, "O2": {"Vzz_1e21_V_per_m2": -3.93, "asymmetry": 0.52, "isotope": "17O", "quadrupole_coupling_size_MHz": 2.43, "highest_NQR_line_MHz": 0.696}}}, "ground_state": {"method": "r²SCAN", "program": "dft", "energy_above_hull_meV_per_atom": 49, "magnetic_order": "none"}, "notes_on_the_results": {"notes": ["By Löwdin's projections, In1's p orbital along the axis of Vzz holds 0.39 electrons, and the two across it 0.41 each on average; In2's p orbital along the axis of Vzz holds 0.39 electrons, and the two across it 0.41 each on average. These counts move charge from anions to cations, so they compare only between sites with like neighbours, and to about 0.03 electron. In our tests an imbalance of under 0.2 electron followed the gradient poorly.", "The remaining notes are on the crystal's structure and ground state.", "The crystal's relaxation moved far from the starting structure."]}, "run_times": {"this_property": ["r²SCAN single point with electric field gradients (10 atoms, 7×7×7 k-mesh): 16 s on 4 vCPUs (AMD EPYC).", "r²SCAN single point (10 atoms, 7×7×7 k-mesh): 21 s on 4 vCPUs (AMD EPYC).", "Together these used 2.5 vCPU-minutes."]}}